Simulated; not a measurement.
{"formula": "Ba3ZnTiWO9", "space_group": "P6_3mc", "property": "infrared spectrum", "method": {"name": "r²SCAN, from the harmonic vibrations at Γ and the Born charges", "program": "dft", "known_error": "In our tests of r²SCAN on 200 measured infrared and Raman lines of 41 crystals, half of the frequencies were within 1.6% and nine in ten within 7%, soft ones worst, but no intensity was compared with a measurement."}, "notes": ["By symmetry, the optical modes are 15E2, seen in Raman spectra alone; 11A1 + 14E1, seen in both Raman and infrared spectra; and 3A2 + 12B1 + 3B2, seen in neither.", "Only a few kinds of bond are examined in naming a mode's motion, so it may also stretch others.", "The lines are at their harmonic, transverse frequencies. Stability away from Γ wasn't calculated. Intensities are areas, averaged over directions and for a mole of the formula as it's written. A relative one has the largest as 100, and is null where symmetry forbids the line. Brackets give the direction of the field that is absorbed. Only the main shares of the kinetic energy are given.", "The values leave out spin–orbit coupling.", "The remaining notes are on the crystal's structure and ground state.", "In a wide-gap oxide of Ti, V, Nb, Ta, Mo or W, the gap in r²SCAN is typically 0 to 15% below the measured edge of absorption, by our tests."], "structure": {"cell": {"a": 5.81, "c": 14.192}, "sites": [["Ba", "2a", 0, 0, 0], ["Ba", "2b", "1/3", "2/3", 0.1476], ["Ba", "2b", "1/3", "2/3", 0.8382], ["Zn", "2a", 0, 0, 0.2413], ["Ti", "2b", "1/3", "2/3", 0.6022], ["W", "2b", "1/3", "2/3", 0.4017], ["O", "6c", 0.1717, 0.8283, 0.662], ["O", "6c", 0.1741, 0.8259, 0.3329], ["O", "6c", 0.4823, 0.5177, 0.4925]], "relaxed_in": "r²SCAN", "starting_structure": "a calculated one from the Materials Project"}, "values": {"infrared_active_lines": 25, "strongest_line_cm-1": 652, "its_intensity_km_per_mol": 3613, "total_intensity_km_per_mol": 13986, "highest_polar_longitudinal_frequency_cm-1": 827, "lines": [{"frequency_cm-1": 45, "symmetry": "E2", "relative_intensity": null, "raman_active": true, "kinetic_energy": "Ba 52%, W 29%, O 16%"}, {"frequency_cm-1": 55, "symmetry": "E2", "relative_intensity": null, "raman_active": true, "kinetic_energy": "Ba 52%, Zn 18%"}, {"frequency_cm-1": 67, "symmetry": "E1 (⊥ c)", "relative_intensity": 0, "raman_active": true, "kinetic_energy": "O 38%, Ba 38%, W 16%"}, {"frequency_cm-1": 77, "symmetry": "B1", "relative_intensity": null, "raman_active": false, "kinetic_energy": "Ba 96%"}, {"frequency_cm-1": 87, "symmetry": "A1 (∥ c)", "relative_intensity": 3, "raman_active": true, "kinetic_energy": "Ba 92%"}, {"frequency_cm-1": 96, "symmetry": "A1 (∥ c)", "relative_intensity": 0, "raman_active": true, "kinetic_energy": "Ba 92%"}, {"frequency_cm-1": 97, "symmetry": "A2", "relative_intensity": null, "raman_active": false, "kinetic_energy": "O 100%"}, {"frequency_cm-1": 98, "symmetry": "B1", "relative_intensity": null, "raman_active": false, "kinetic_energy": "Ba 95%"}, {"frequency_cm-1": 106, "symmetry": "E1 (⊥ c)", "relative_intensity": 0, "raman_active": true, "kinetic_energy": "Ba 79%, O 16%"}, {"frequency_cm-1": 107, "symmetry": "B1", "relative_intensity": null, "raman_active": false, "kinetic_energy": "Ba 91%"}, {"frequency_cm-1": 107, "symmetry": "A1 (∥ c)", "relative_intensity": 8, "raman_active": true, "kinetic_energy": "Ba 57%, W 24%, O 15%"}, {"frequency_cm-1": 108, "symmetry": "E1 (⊥ c)", "relative_intensity": 1, "raman_active": true, "kinetic_energy": "Ba 59%, O 40%"}, {"frequency_cm-1": 112, "symmetry": "E2", "relative_intensity": null, "raman_active": true, "kinetic_energy": "Ba 95%"}, {"frequency_cm-1": 123, "symmetry": "E2", "relative_intensity": null, "raman_active": true, "kinetic_energy": "Ba 58%, W 22%, O 19%"}, {"frequency_cm-1": 124, "symmetry": "E1 (⊥ c)", "relative_intensity": 30, "raman_active": true, "kinetic_energy": "Ba 55%, O 22%, W 17%"}, {"frequency_cm-1": 129, "symmetry": "E2", "relative_intensity": null, "raman_active": true, "kinetic_energy": "Ba 39%, O 28%, Zn 23%"}, {"frequency_cm-1": 135, "symmetry": "B1", "relative_intensity": null, "raman_active": false, "kinetic_energy": "W 65%, O 17%"}, {"frequency_cm-1": 139, "symmetry": "B2", "relative_intensity": null, "raman_active": false, "kinetic_energy": "O 100%"}, {"frequency_cm-1": 147, "symmetry": "E1 (⊥ c)", "relative_intensity": 3, "raman_active": true, "kinetic_energy": "Zn 44%, O 18%, Ba 16%"}, {"frequency_cm-1": 148, "symmetry": "B2", "relative_intensity": null, "raman_active": false, "kinetic_energy": "O 100%"}, {"frequency_cm-1": 157, "symmetry": "E2", "relative_intensity": null, "raman_active": true, "kinetic_energy": "O 89%"}, {"frequency_cm-1": 166, "symmetry": "B1", "relative_intensity": null, "raman_active": false, "kinetic_energy": "Zn 82%"}, {"frequency_cm-1": 170, "symmetry": "E2", "relative_intensity": null, "raman_active": true, "kinetic_energy": "O 65%, Zn 34%"}, {"frequency_cm-1": 172, "symmetry": "A1 (∥ c)", "relative_intensity": 20, "raman_active": true, "kinetic_energy": "Zn 81%"}, {"frequency_cm-1": 195, "symmetry": "A2", "relative_intensity": null, "raman_active": false, "kinetic_energy": "O 100%"}, {"frequency_cm-1": 199, "symmetry": "E1 (⊥ c)", "relative_intensity": 40, "raman_active": true, "kinetic_energy": "O 38%, Zn 35%, Ti 18%"}, {"frequency_cm-1": 210, "symmetry": "A2", "relative_intensity": null, "raman_active": false, "kinetic_energy": "O 100%"}, {"frequency_cm-1": 212, "symmetry": "E1 (⊥ c)", "relative_intensity": 0, "raman_active": true, "kinetic_energy": "O 90%"}, {"frequency_cm-1": 225, "symmetry": "B2", "relative_intensity": null, "raman_active": false, "kinetic_energy": "O 100%"}, {"frequency_cm-1": 227, "symmetry": "E2", "relative_intensity": null, "raman_active": true, "kinetic_energy": "O 38%, Ti 32%, Zn 23%"}, {"frequency_cm-1": 262, "symmetry": "A1 (∥ c)", "relative_intensity": 35, "raman_active": true, "kinetic_energy": "O 56%, W 39%"}, {"frequency_cm-1": 298, "symmetry": "E2", "relative_intensity": null, "raman_active": true, "kinetic_energy": "O 99%"}, {"frequency_cm-1": 309, "symmetry": "E1 (⊥ c)", "relative_intensity": 4, "raman_active": true, "kinetic_energy": "O 95%"}, {"frequency_cm-1": 311, "symmetry": "B1", "relative_intensity": null, "raman_active": false, "kinetic_energy": "Ti 39%, O 36%"}, {"frequency_cm-1": 333, "symmetry": "E2", "relative_intensity": null, "raman_active": true, "kinetic_energy": "O 87%"}, {"frequency_cm-1": 343, "symmetry": "A1 (∥ c)", "relative_intensity": 21, "raman_active": true, "kinetic_energy": "O 51%, Ti 45%"}, {"frequency_cm-1": 345, "symmetry": "E1 (⊥ c)", "relative_intensity": 0, "raman_active": true, "kinetic_energy": "O 94%"}, {"frequency_cm-1": 358, "symmetry": "E1 (⊥ c)", "relative_intensity": 46, "raman_active": true, "kinetic_energy": "O 65%, Ti 19%"}, {"frequency_cm-1": 365, "symmetry": "E2", "relative_intensity": null, "raman_active": true, "kinetic_energy": "O 77%, Ti 17%"}, {"frequency_cm-1": 404, "symmetry": "B1", "relative_intensity": null, "raman_active": false, "kinetic_energy": "O 91%"}, {"frequency_cm-1": 431, "symmetry": "A1 (∥ c)", "relative_intensity": 2, "raman_active": true, "kinetic_energy": "O 64%, Ti 30%"}, {"frequency_cm-1": 437, "symmetry": "B1", "relative_intensity": null, "raman_active": false, "kinetic_energy": "O 75%, Ti 20%"}, {"frequency_cm-1": 438, "symmetry": "E1 (⊥ c)", "relative_intensity": 0, "raman_active": true, "kinetic_energy": "O 97%"}, {"frequency_cm-1": 441, "symmetry": "E2", "relative_intensity": null, "raman_active": true, "kinetic_energy": "O 98%"}, {"frequency_cm-1": 487, "symmetry": "A1 (∥ c)", "relative_intensity": 18, "raman_active": true, "kinetic_energy": "O 93%", "motion": "stretches Ti–O"}, {"frequency_cm-1": 513, "symmetry": "E1 (⊥ c)", "relative_intensity": 10, "raman_active": true, "kinetic_energy": "O 99%", "motion": "stretches W–O"}, {"frequency_cm-1": 520, "symmetry": "E2", "relative_intensity": null, "raman_active": true, "kinetic_energy": "O 98%", "motion": "stretches W–O"}, {"frequency_cm-1": 544, "symmetry": "B1", "relative_intensity": null, "raman_active": false, "kinetic_energy": "O 86%", "motion": "stretches Ti–O"}, {"frequency_cm-1": 586, "symmetry": "E2", "relative_intensity": null, "raman_active": true, "kinetic_energy": "O 80%, Ti 17%", "motion": "stretches Ti–O and W–O"}, {"frequency_cm-1": 591, "symmetry": "E1 (⊥ c)", "relative_intensity": 12, "raman_active": true, "kinetic_energy": "O 83%, Ti 16%", "motion": "stretches Ti–O and W–O"}, {"frequency_cm-1": 622, "symmetry": "A1 (∥ c)", "relative_intensity": 22, "raman_active": true, "kinetic_energy": "O 96%", "motion": "stretches W–O"}, {"frequency_cm-1": 652, "symmetry": "E2", "relative_intensity": null, "raman_active": true, "kinetic_energy": "O 90%", "motion": "stretches W–O and Ti–O"}, {"frequency_cm-1": 652, "symmetry": "E1 (⊥ c)", "relative_intensity": 100, "raman_active": true, "kinetic_energy": "O 88%", "motion": "stretches W–O and Ti–O"}, {"frequency_cm-1": 684, "symmetry": "B1", "relative_intensity": null, "raman_active": false, "kinetic_energy": "O 92%", "motion": "stretches W–O"}, {"frequency_cm-1": 764, "symmetry": "A1 (∥ c)", "relative_intensity": 7, "raman_active": true, "kinetic_energy": "O 96%", "motion": "stretches Ti–O"}, {"frequency_cm-1": 795, "symmetry": "B1", "relative_intensity": null, "raman_active": false, "kinetic_energy": "O 90%", "motion": "stretches Ti–O"}, {"frequency_cm-1": 820, "symmetry": "B1", "relative_intensity": null, "raman_active": false, "kinetic_energy": "O 99%", "motion": "stretches W–O"}, {"frequency_cm-1": 826, "symmetry": "A1 (∥ c)", "relative_intensity": 0, "raman_active": true, "kinetic_energy": "O 96%", "motion": "stretches W–O"}]}, "ground_state": {"method": "r²SCAN", "program": "dft", "energy_above_hull_meV_per_atom": 9, "magnetic_order": "none"}, "notes_on_the_results": {"notes": ["The Born charges, as means over directions and each element's atoms, are 2.84 for Ba, 3.14 for Zn, 4.14 for Ti, 6.37 for W and −2.46 for O. A line's dipole needn't follow from the mean Born charges, since their principal values run from −4.00 to −1.68 for O."]}, "run_times": {"this_property": ["r²SCAN DFPT Γ-point phonons, permittivity and Born charges with their ground state (30 atoms, 32 k-points, further k-points of its own for the field's response): 94 s on 16 vCPUs (AMD EPYC)."]}}